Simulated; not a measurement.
{"series": "Atoms on a site of Mo, beside an adatom of H, in monolayer MoS₂", "what_changes": "what is put in", "about": "These values are gathered from the members' own records, and the series may have further members that aren't given here. A pair of members is compared in the methods that have both. The methods disagree on it if two put it in opposite orders, each by more than any stated margin, and it's otherwise too close to tell if one is within that margin. Signs are counted likewise. A percentage is null where the mean size is within the margin. Agreement between methods doesn't show that they're right.", "quantities": [{"quantity": "the neutral defect's formation energy, with every element from its own phase, in eV", "methods_and_checks": ["Plane-wave DFT, of single defects or pairs in free-standing monolayers, in cells of 72 to 252 sites at Γ, with no spin–orbit coupling. Each charge's lowest shape and spin was searched for, and charged cells are corrected to a lone defect. HSE06, r²SCAN+rVV10 and rev-vdW-DF2 are relaxed on their own lattices. The screened hybrid, whose exact exchange follows the sheet's screening, is a single point on HSE06's structure. X_Y is X on a site of Y, v a vacancy, ad an adatom and i an interstitial. The levels missed their lab check, by about 15% of the gap against 12 that were measured on substrates, and ordered those no better than chance. HSE06's type of doping was right in 24 of 26 cases. No formation energy was checked against a measurement."], "members": [{"member": "v_Mo–H_ad", "note": "At the charge 0, r²SCAN+rVV10 has another shape or spin than HSE06, and rev-vdW-DF2 starts from that.", "HSE06": 7.31, "r²SCAN+rVV10": 6.8, "rev-vdW-DF2": 6.55}, {"member": "Al_Mo–H_ad", "HSE06": 3.11, "r²SCAN+rVV10": 2.88, "rev-vdW-DF2": 3.05}, {"member": "Si_Mo–H_ad", "HSE06": 3.74, "r²SCAN+rVV10": 3.56, "rev-vdW-DF2": 3.61}, {"member": "Sc_Mo–H_ad", "note": "At the charge 0 the same atoms were 0.1 eV lower as another defect, in HSE06, which isn't counted.", "HSE06": 0.74, "r²SCAN+rVV10": 0.39, "rev-vdW-DF2": 0.62}, {"member": "Ti_Mo–H_ad", "note": "At the charge 0 the same atoms were 0.1 eV lower as another defect, in HSE06, which isn't counted.", "HSE06": 0.02, "r²SCAN+rVV10": -0.11, "rev-vdW-DF2": 0.12}, {"member": "V_Mo–H_ad", "note": "Its reservoir is a metal that HSE06 suits poorly.", "HSE06": 0.23, "r²SCAN+rVV10": 0.27, "rev-vdW-DF2": 0.39}, {"member": "Cr_Mo–H_ad", "note": "Its reservoir is a metal that HSE06 suits poorly.", "HSE06": 2.32, "r²SCAN+rVV10": 1.85, "rev-vdW-DF2": 1.85}, {"member": "Fe_Mo–H_ad", "note": "Its reservoir is a metal that HSE06 suits poorly.", "HSE06": 3.85, "r²SCAN+rVV10": 3.49, "rev-vdW-DF2": 3.08}, {"member": "Co_Mo–H_ad", "note": "Its reservoir is a metal that HSE06 suits poorly. At the charge 0, r²SCAN+rVV10 has another shape or spin than HSE06, and rev-vdW-DF2 starts from that.", "HSE06": 4.04, "r²SCAN+rVV10": 3.65, "rev-vdW-DF2": 3.54}, {"member": "Ni_Mo–H_ad", "note": "Its reservoir is a metal that HSE06 suits poorly.", "HSE06": 4.31, "r²SCAN+rVV10": 4.02, "rev-vdW-DF2": 4.02}, {"member": "Cu_Mo–H_ad", "HSE06": 5.75, "r²SCAN+rVV10": 5.35, "rev-vdW-DF2": 5.53}, {"member": "Zn_Mo–H_ad", "HSE06": 5.26, "r²SCAN+rVV10": 4.88, "rev-vdW-DF2": 5.09}, {"member": "Y_Mo–H_ad", "note": "At the charge 0 the same atoms were 0.1 eV lower as another defect, in HSE06, which isn't counted.", "HSE06": 1.43, "r²SCAN+rVV10": 1.0, "rev-vdW-DF2": 1.21}, {"member": "Zr_Mo–H_ad", "note": "At the charge 0 the same atoms were 0.1 eV lower as another defect, in HSE06, which isn't counted.", "HSE06": -0.12, "r²SCAN+rVV10": -0.27, "rev-vdW-DF2": 0.0}, {"member": "Nb_Mo–H_ad", "note": "At the charge 0 the same atoms were 0.1 eV lower as another defect, in HSE06, which isn't counted.", "r²SCAN+rVV10": -0.3, "rev-vdW-DF2": -0.09}, {"member": "Ru_Mo–H_ad", "note": "Its reservoir is a metal that HSE06 suits poorly.", "HSE06": 3.06, "r²SCAN+rVV10": 3.21, "rev-vdW-DF2": 3.23}, {"member": "Pd_Mo–H_ad", "note": "Its reservoir is a metal that HSE06 suits poorly.", "HSE06": 4.74, "r²SCAN+rVV10": 4.6, "rev-vdW-DF2": 4.55}, {"member": "Sn_Mo–H_ad", "HSE06": 5.63, "r²SCAN+rVV10": 5.26, "rev-vdW-DF2": 5.36}, {"member": "Sb_Mo–H_ad", "HSE06": 5.96, "r²SCAN+rVV10": 5.66, "rev-vdW-DF2": 5.67}, {"member": "Hf_Mo–H_ad", "note": "At the charge 0 the same atoms were 0.2 eV lower as another defect, in HSE06, which isn't counted.", "HSE06": -0.01, "r²SCAN+rVV10": -0.2, "rev-vdW-DF2": 0.1}, {"member": "Ta_Mo–H_ad", "note": "At the charge 0 the same atoms were 0.1 eV lower as another defect, in HSE06, which isn't counted.", "HSE06": -0.32, "r²SCAN+rVV10": -0.23, "rev-vdW-DF2": -0.02}, {"member": "W_Mo–H_ad", "HSE06": 1.76, "r²SCAN+rVV10": 1.79, "rev-vdW-DF2": 1.8}, {"member": "Re_Mo–H_ad", "note": "Its reservoir is a metal that HSE06 suits poorly.", "HSE06": 2.64, "r²SCAN+rVV10": 2.74, "rev-vdW-DF2": 2.65}, {"member": "Pt_Mo–H_ad", "note": "Its reservoir is a metal that HSE06 suits poorly.", "HSE06": 4.44, "r²SCAN+rVV10": 4.41, "rev-vdW-DF2": 4.41}]}, {"quantity": "the (+1/0) level, in eV above the middle of each method's own gap", "methods_and_checks": ["Plane-wave DFT, of single defects or pairs in free-standing monolayers, in cells of 72 to 252 sites at Γ, with no spin–orbit coupling. Each charge's lowest shape and spin was searched for, and charged cells are corrected to a lone defect. HSE06, r²SCAN+rVV10 and rev-vdW-DF2 are relaxed on their own lattices. The screened hybrid, whose exact exchange follows the sheet's screening, is a single point on HSE06's structure. X_Y is X on a site of Y, v a vacancy, ad an adatom and i an interstitial. The levels missed their lab check, by about 15% of the gap against 12 that were measured on substrates, and ordered those no better than chance. HSE06's type of doping was right in 24 of 26 cases. No formation energy was checked against a measurement."], "members": [{"member": "v_Mo–H_ad", "note": "HSE06's gap is 2.22 eV. At the charge 0, r²SCAN+rVV10 has another shape or spin than HSE06, and rev-vdW-DF2 starts from that.", "HSE06": -0.89, "screened hybrid": -0.66, "r²SCAN+rVV10": -0.76, "rev-vdW-DF2": -0.7}, {"member": "Al_Mo–H_ad", "note": "HSE06's gap is 2.22 eV.", "HSE06": -0.88, "screened hybrid": -0.87, "r²SCAN+rVV10": -0.87, "rev-vdW-DF2": -0.88}, {"member": "Si_Mo–H_ad", "note": "HSE06's gap is 2.22 eV.", "HSE06": -0.79, "screened hybrid": -0.75, "r²SCAN+rVV10": -0.78, "rev-vdW-DF2": -0.86}, {"member": "Sc_Mo–H_ad", "note": "HSE06's gap is 2.22 eV. At the charge 0 the same atoms were 0.1 eV lower as another defect, in HSE06, which isn't counted.", "HSE06": -0.96, "screened hybrid": -0.95, "r²SCAN+rVV10": -0.97, "rev-vdW-DF2": -1.01}, {"member": "Ti_Mo–H_ad", "note": "HSE06's gap is 2.22 eV. At the charge 0 the same atoms were 0.1 eV lower as another defect, in HSE06, which isn't counted.", "HSE06": -1.11, "screened hybrid": -1.08, "r²SCAN+rVV10": -1.06, "rev-vdW-DF2": -1.06}, {"member": "V_Mo–H_ad", "note": "HSE06's gap is 2.22 eV.", "HSE06": -1.26, "screened hybrid": -1.24, "r²SCAN+rVV10": -1.15}, {"member": "Cr_Mo–H_ad", "note": "HSE06's gap is 2.22 eV.", "HSE06": -0.75, "screened hybrid": -0.65, "r²SCAN+rVV10": -0.58, "rev-vdW-DF2": -0.3}, {"member": "Fe_Mo–H_ad", "note": "HSE06's gap is 2.22 eV. At the charge +1, r²SCAN+rVV10 has another shape or spin than HSE06, and rev-vdW-DF2 starts from that.", "r²SCAN+rVV10": -0.51, "rev-vdW-DF2": -0.35}, {"member": "Co_Mo–H_ad", "note": "HSE06's gap is 2.22 eV. At the charge 0, r²SCAN+rVV10 has another shape or spin than HSE06, and rev-vdW-DF2 starts from that.", "HSE06": -0.64, "screened hybrid": -0.57, "r²SCAN+rVV10": -0.57, "rev-vdW-DF2": -0.5}, {"member": "Ni_Mo–H_ad", "note": "HSE06's gap is 2.22 eV.", "HSE06": -0.53, "screened hybrid": -0.51, "r²SCAN+rVV10": -0.53, "rev-vdW-DF2": -0.61}, {"member": "Cu_Mo–H_ad", "note": "HSE06's gap is 2.22 eV.", "HSE06": -0.69, "screened hybrid": -0.64, "r²SCAN+rVV10": -0.64, "rev-vdW-DF2": -0.58}, {"member": "Zn_Mo–H_ad", "note": "HSE06's gap is 2.22 eV.", "HSE06": -0.82, "screened hybrid": -0.79, "r²SCAN+rVV10": -0.78, "rev-vdW-DF2": -0.72}, {"member": "Y_Mo–H_ad", "note": "HSE06's gap is 2.22 eV. At the charge 0 the same atoms were 0.1 eV lower as another defect, in HSE06, which isn't counted.", "HSE06": -0.98, "screened hybrid": -0.97, "r²SCAN+rVV10": -0.98, "rev-vdW-DF2": -1.03}, {"member": "Zr_Mo–H_ad", "note": "HSE06's gap is 2.22 eV. At the charge +1 the same atoms were 0.2 eV lower as another defect, in r²SCAN+rVV10's rough search, which isn't counted. At the charge 0 the same atoms were 0.1 eV lower as another defect, in HSE06, which isn't counted.", "HSE06": -1.17, "screened hybrid": -1.14, "r²SCAN+rVV10": -1.1, "rev-vdW-DF2": -1.09}, {"member": "Nb_Mo–H_ad", "note": "HSE06's gap is 2.22 eV. The defect overlaps its images, so this value depends on the cell's size. At the charge +1 the same atoms were 0.2 eV lower as another defect, in r²SCAN+rVV10's rough search, which isn't counted. At the charge 0 the same atoms were 0.1 eV lower as another defect, in HSE06, which isn't counted.", "HSE06": -1.33, "screened hybrid": -1.28}, {"member": "Ru_Mo–H_ad", "note": "HSE06's gap is 2.22 eV.", "HSE06": -0.06, "screened hybrid": -0.01, "r²SCAN+rVV10": -0.05, "rev-vdW-DF2": -0.01}, {"member": "Pd_Mo–H_ad", "note": "HSE06's gap is 2.22 eV.", "HSE06": -0.42, "screened hybrid": -0.4, "r²SCAN+rVV10": -0.44, "rev-vdW-DF2": -0.49}, {"member": "Sn_Mo–H_ad", "note": "HSE06's gap is 2.22 eV. At the charge +1, r²SCAN+rVV10 has another shape or spin than HSE06, and rev-vdW-DF2 starts from that.", "HSE06": -0.7, "screened hybrid": -0.67, "r²SCAN+rVV10": -0.69, "rev-vdW-DF2": -0.78}, {"member": "Sb_Mo–H_ad", "note": "HSE06's gap is 2.22 eV.", "HSE06": -0.84, "screened hybrid": -0.8, "r²SCAN+rVV10": -0.8, "rev-vdW-DF2": -0.82}, {"member": "Hf_Mo–H_ad", "note": "HSE06's gap is 2.22 eV. At the charge +1 the same atoms were 0.3 eV lower as another defect, in r²SCAN+rVV10's rough search, which isn't counted. At the charge 0 the same atoms were 0.2 eV lower as another defect, in HSE06, which isn't counted.", "HSE06": -1.15, "screened hybrid": -1.12, "r²SCAN+rVV10": -1.08, "rev-vdW-DF2": -1.07}, {"member": "Ta_Mo–H_ad", "note": "HSE06's gap is 2.22 eV. At the charge +1, r²SCAN+rVV10 has another shape or spin than HSE06, and rev-vdW-DF2 starts from that. At the charge +1 the carrier is lower when spread over the cell in r²SCAN+rVV10, where a higher state that holds it is counted. At the charge +1 the same atoms were 0.2 eV lower as another defect, in r²SCAN+rVV10's rough search, which isn't counted. At the charge 0 the same atoms were 0.1 eV lower as another defect, in HSE06, which isn't counted.", "HSE06": -1.32, "screened hybrid": -1.27, "r²SCAN+rVV10": -1.54}, {"member": "W_Mo–H_ad", "note": "HSE06's gap is 2.22 eV.", "HSE06": 0.14, "screened hybrid": 0.11, "r²SCAN+rVV10": 0.1, "rev-vdW-DF2": 0.09}, {"member": "Re_Mo–H_ad", "note": "HSE06's gap is 2.22 eV.", "HSE06": -0.37, "screened hybrid": -0.34, "r²SCAN+rVV10": -0.36, "rev-vdW-DF2": -0.48}, {"member": "Pt_Mo–H_ad", "note": "HSE06's gap is 2.22 eV.", "HSE06": -0.42, "r²SCAN+rVV10": -0.42, "rev-vdW-DF2": -0.48}]}, {"quantity": "the (0/-1) level, in eV above the middle of each method's own gap", "methods_and_checks": ["Plane-wave DFT, of single defects or pairs in free-standing monolayers, in cells of 72 to 252 sites at Γ, with no spin–orbit coupling. Each charge's lowest shape and spin was searched for, and charged cells are corrected to a lone defect. HSE06, r²SCAN+rVV10 and rev-vdW-DF2 are relaxed on their own lattices. The screened hybrid, whose exact exchange follows the sheet's screening, is a single point on HSE06's structure. X_Y is X on a site of Y, v a vacancy, ad an adatom and i an interstitial. The levels missed their lab check, by about 15% of the gap against 12 that were measured on substrates, and ordered those no better than chance. HSE06's type of doping was right in 24 of 26 cases. No formation energy was checked against a measurement."], "members": [{"member": "v_Mo–H_ad", "note": "HSE06's gap is 2.22 eV. At the charge 0, r²SCAN+rVV10 has another shape or spin than HSE06, and rev-vdW-DF2 starts from that. At the charge -1, r²SCAN+rVV10 has another shape or spin than HSE06, and rev-vdW-DF2 starts from that.", "HSE06": 0.19, "screened hybrid": 0.22, "r²SCAN+rVV10": 0.2, "rev-vdW-DF2": 0.19}, {"member": "Al_Mo–H_ad", "note": "HSE06's gap is 2.22 eV.", "HSE06": 0.21, "screened hybrid": 0.24, "r²SCAN+rVV10": 0.21, "rev-vdW-DF2": 0.13}, {"member": "Si_Mo–H_ad", "note": "HSE06's gap is 2.22 eV.", "HSE06": 0.03, "screened hybrid": 0.07, "r²SCAN+rVV10": 0.07, "rev-vdW-DF2": 0.05}, {"member": "Sc_Mo–H_ad", "note": "HSE06's gap is 2.22 eV. At the charge 0 the same atoms were 0.1 eV lower as another defect, in HSE06, which isn't counted.", "HSE06": -0.05, "screened hybrid": -0.03, "r²SCAN+rVV10": -0.01, "rev-vdW-DF2": -0.01}, {"member": "Ti_Mo–H_ad", "note": "HSE06's gap is 2.22 eV. At the charge 0 the same atoms were 0.1 eV lower as another defect, in HSE06, which isn't counted.", "HSE06": -0.21, "screened hybrid": -0.18, "r²SCAN+rVV10": -0.14, "rev-vdW-DF2": -0.18}, {"member": "V_Mo–H_ad", "note": "HSE06's gap is 2.22 eV. At the charge -1, r²SCAN+rVV10 has another shape or spin than HSE06, and rev-vdW-DF2 starts from that.", "HSE06": 1.01, "screened hybrid": 1.16, "r²SCAN+rVV10": 1.17}, {"member": "Cr_Mo–H_ad", "note": "HSE06's gap is 2.22 eV.", "screened hybrid": 0.75, "r²SCAN+rVV10": 0.75, "rev-vdW-DF2": 0.95}, {"member": "Fe_Mo–H_ad", "note": "HSE06's gap is 2.22 eV.", "rev-vdW-DF2": 0.57}, {"member": "Co_Mo–H_ad", "note": "HSE06's gap is 2.22 eV. At the charge 0, r²SCAN+rVV10 has another shape or spin than HSE06, and rev-vdW-DF2 starts from that.", "HSE06": 0.4, "screened hybrid": 0.45, "r²SCAN+rVV10": 0.45, "rev-vdW-DF2": 0.42}, {"member": "Ni_Mo–H_ad", "note": "HSE06's gap is 2.22 eV.", "HSE06": 0.33, "screened hybrid": 0.36, "r²SCAN+rVV10": 0.34, "rev-vdW-DF2": 0.31}, {"member": "Cu_Mo–H_ad", "note": "HSE06's gap is 2.22 eV.", "HSE06": 0.4, "screened hybrid": 0.42, "r²SCAN+rVV10": 0.37, "rev-vdW-DF2": 0.27}, {"member": "Zn_Mo–H_ad", "note": "HSE06's gap is 2.22 eV. At the charge -1, r²SCAN+rVV10 has another shape or spin than HSE06, and rev-vdW-DF2 starts from that.", "HSE06": 0.31, "screened hybrid": 0.33, "r²SCAN+rVV10": 0.29, "rev-vdW-DF2": 0.2}, {"member": "Y_Mo–H_ad", "note": "HSE06's gap is 2.22 eV. At the charge 0 the same atoms were 0.1 eV lower as another defect, in HSE06, which isn't counted.", "HSE06": -0.09, "screened hybrid": -0.07, "r²SCAN+rVV10": -0.04, "rev-vdW-DF2": -0.04}, {"member": "Zr_Mo–H_ad", "note": "HSE06's gap is 2.22 eV. At the charge 0 the same atoms were 0.1 eV lower as another defect, in HSE06, which isn't counted. At the charge -1 the same atoms were 0.2 eV lower as another defect, in r²SCAN+rVV10's rough search, which isn't counted.", "HSE06": -0.24, "screened hybrid": -0.21, "r²SCAN+rVV10": -0.18, "rev-vdW-DF2": -0.22}, {"member": "Nb_Mo–H_ad", "note": "HSE06's gap is 2.22 eV. At the charge 0 the same atoms were 0.1 eV lower as another defect, in HSE06, which isn't counted.", "HSE06": 1.16, "screened hybrid": 1.12, "r²SCAN+rVV10": 1.11, "rev-vdW-DF2": 1.1}, {"member": "Ru_Mo–H_ad", "note": "HSE06's gap is 2.22 eV.", "HSE06": 0.79, "screened hybrid": 0.85, "r²SCAN+rVV10": 0.8, "rev-vdW-DF2": 0.75}, {"member": "Pd_Mo–H_ad", "note": "HSE06's gap is 2.22 eV.", "HSE06": 0.5, "screened hybrid": 0.53, "r²SCAN+rVV10": 0.49, "rev-vdW-DF2": 0.46}, {"member": "Sn_Mo–H_ad", "note": "HSE06's gap is 2.22 eV.", "HSE06": 0.1, "screened hybrid": 0.12, "r²SCAN+rVV10": 0.1, "rev-vdW-DF2": 0.07}, {"member": "Sb_Mo–H_ad", "note": "HSE06's gap is 2.22 eV.", "HSE06": 0.68, "screened hybrid": 0.67, "r²SCAN+rVV10": 0.64, "rev-vdW-DF2": 0.5}, {"member": "Hf_Mo–H_ad", "note": "HSE06's gap is 2.22 eV. At the charge 0 the same atoms were 0.2 eV lower as another defect, in HSE06, which isn't counted. At the charge -1 the same atoms were 0.2 eV lower as another defect, in r²SCAN+rVV10's rough search, which isn't counted.", "HSE06": -0.22, "screened hybrid": -0.2, "r²SCAN+rVV10": -0.17, "rev-vdW-DF2": -0.21}, {"member": "Ta_Mo–H_ad", "note": "HSE06's gap is 2.22 eV. At the charge 0 the same atoms were 0.1 eV lower as another defect, in HSE06, which isn't counted.", "HSE06": 1.13, "screened hybrid": 1.1, "r²SCAN+rVV10": 1.08, "rev-vdW-DF2": 1.07}, {"member": "W_Mo–H_ad", "note": "HSE06's gap is 2.22 eV.", "HSE06": 1.02, "screened hybrid": 1.01, "r²SCAN+rVV10": 0.95, "rev-vdW-DF2": 0.78}, {"member": "Re_Mo–H_ad", "note": "No such level was found in or near the gap."}, {"member": "Pt_Mo–H_ad", "note": "HSE06's gap is 2.22 eV.", "HSE06": 0.48, "screened hybrid": 0.51, "r²SCAN+rVV10": 0.46, "rev-vdW-DF2": 0.44}]}]}